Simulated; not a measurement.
{"title": "Diffusion of V through Zr, by vacancies", "series": ["Guests in Zr, on the host's site", "V in elemental metals, on the host's site"], "method": "Plane-wave PAW DFT in our DFT code, in a neutral periodic cell of the ideal crystal, of fixed size, at 0 K, with no zero-point energy or spin–orbit coupling. The learned potential PET-MAD-S 1.6 proposed starting structures, and gives none of the values. r²SCAN relaxed them with quicker settings: a 2×2×2 k-mesh, a smearing of 0.2 eV, coarser grids, larger cores for a host's late metals, and plane waves that fade out around 390 eV. r²SCAN's energies are single points at those structures, on a 5×5×4 mesh (interpolated from a coarser one) with that cutoff at 390 eV and a search for lower electronic and magnetic states, and are extrapolated from a smearing of 0.1 eV to none. PBEsol, RPBE and optB86b-vdW gave single points on the coarse mesh, with spin only where r²SCAN has moments and with those structures stretched to each one's own lattice, and take r²SCAN's correction for the mesh.", "search": "The potential found 9 forms and tried 68 paths between them. r²SCAN then made 10 relaxations, screened the saddles that could matter by single points, and made 5 climbing-image elastic bands, from bent starts. No saddle's vibrations were calculated. The search allows one vacancy, within 5.8 Å of the guest, and at most one host atom on a wrong site, so it leaves out clusters of vacancies. This is diffusion through the perfect lattice, while in a real film grain boundaries are often much faster.", "definitions": "The migration barrier is the highest saddle of the lowest path found on which the guest can travel without end, over the defect's lowest form. The pair has to travel as a whole, so the vacancy must also get round the guest, or leave it and come back. A binding energy is positive where the two attract. The activation energies are the highest saddle over the lone guest on its site, with and without the cost of making the vacancy, and hold at low temperature while few guests are paired. But where a vacancy costs less than the binding energy, most guests on these sites are paired in equilibrium, so the one with equilibrium vacancies counts from the pair, and equals the migration barrier. Clusters aren't allowed for. A guest that prefers another sort of site has to pay that difference too. A removed host atom joins the host. A relaxation volume is by how much the defect would swell the crystal at a fixed shape (which the bulk modulus also assumes), and directions are on the conventional cell's three axes.", "known_errors": "Against measurements, the main method's activation energies were 7% off on average (0.23 eV, and at worst 32% too low, for Pt in Pt) for self-diffusion in 9 metals, and 6% off on average (0.22 eV, and at worst 17% too high, for Al in Zr) for 14 solutes in Ni, W, Ti and Zr. Differences between guests in one host were off by 0.28 eV, which is 74% of their mean size, and 10 of the 11 over 0.3 eV had the right sign. That misses our mark for the differences. The barrier wasn't checked apart from the other terms. In tests, a final mesh 1.6 times as dense moved 9 barriers by 0.01 eV on average (0.4% of their size, and 0.03 eV at most), and 21 vacancies' formation energies by 0.03 eV on average (1.4% of their size, and 0.13 eV at most). Cells of twice the size moved 14 barriers by 0.09 eV on average (3.0% of their size, and 0.39 eV at most), and 12 vacancies' formation energies by 0.07 eV on average (2.3% of their size, and 0.29 eV at most). VASP in our DFT code's place moved 7 barriers by 0.01 eV on average (0.3% of their size, and 0.02 eV at most), and 4 vacancies' formation energies by 0.01 eV on average (0.3% of their size, and 0.02 eV at most). The search can miss a lower path or form. Of 53 routes that a test searched again, twice as hard and with other potentials, 4 ended with a saddle or a resting form over 0.1 eV lower, and 2 with one that much higher, by up to 23% of the barrier. Binding energies are less sure in proportion. The denser mesh moved 7 of them by 0.03 eV on average (9% of their size, and 0.06 eV at most), and the larger cells moved 10 by 0.04 eV (10%, and 0.14 eV at most).", "host": {"name": "Zr", "structure": "hexagonal close-packed", "space_group": "P6_3/mmc (194)", "r²SCAN lattice constants, Å": [3.245, 3.245, 5.155], "r²SCAN bulk modulus, GPa": 95, "supercell": "96 sites, at least 12.98 Å from their images"}, "values": {"migration barrier, eV": {"r²SCAN": 0.68, "PBEsol": 0.68, "RPBE": 0.65, "optB86b-vdW": 0.66}, "vacancy's formation energy, eV": {"r²SCAN": 2.29, "PBEsol": 2.18, "RPBE": 2.05, "optB86b-vdW": 2.17}, "activation energy with equilibrium vacancies, eV": {"r²SCAN": 2.88, "PBEsol": 2.82, "RPBE": 2.66, "optB86b-vdW": 2.8}, "binding energy of the lowest pair, eV": {"r²SCAN": 0.09, "PBEsol": 0.03, "RPBE": 0.04, "optB86b-vdW": 0.03}, "activation energy at a fixed concentration of vacancies, eV": {"r²SCAN": 0.59, "PBEsol": 0.65, "RPBE": 0.61, "optB86b-vdW": 0.63}, "r²SCAN binding energy of a pair 5.59 Å apart, partly with the quicker settings, eV": -0.01, "the path's highest hop that moves the guest": {"in which": "the guest moves 3.53 Å", "its top over the lowest pair, eV": {"r²SCAN": 0.68, "PBEsol": 0.68, "RPBE": 0.65, "optB86b-vdW": 0.66}}, "directions": "That barrier is for travel within the (0 0 1) plane or any equivalent. A vacancy that goes further than 5.8 Å from the guest wasn't tried, and might open more directions at that barrier.", "migration barrier in all three dimensions (an upper bound), eV": {"r²SCAN": 0.73, "PBEsol": 0.77, "RPBE": 0.7, "optB86b-vdW": 0.73}, "agreement": "r²SCAN, PBEsol, RPBE and optB86b-vdW put the migration barrier from 0.65 to 0.68 eV, a spread of 4% of r²SCAN's value."}, "rates": {"about": "Each is log₁₀ of a rate in s⁻¹, as ν exp(−E/kT) with that functional's energy. ν is 2.2 THz, the frequency in a sine-shaped well of the limiting hop's r²SCAN height, length and mass. That leaves out the entropy and the number of equivalent hops, which can add two or more decades, and an error of 0.1 eV is 0.75 decades at 400 °C.", "one pair's passages over the highest saddle": {"100 °C": {"r²SCAN": 3.2, "PBEsol": 3.2, "RPBE": 3.6, "optB86b-vdW": 3.4}, "400 °C": {"r²SCAN": 7.3, "PBEsol": 7.3, "RPBE": 7.5, "optB86b-vdW": 7.4}, "800 °C": {"r²SCAN": 9.2, "PBEsol": 9.2, "RPBE": 9.3, "optB86b-vdW": 9.2}}, "one guest atom's, with equilibrium vacancies": {"100 °C": {"r²SCAN": -26.6, "PBEsol": -25.8, "RPBE": -23.6, "optB86b-vdW": -25.4}, "400 °C": {"r²SCAN": -9.2, "PBEsol": -8.8, "RPBE": -7.6, "optB86b-vdW": -8.6}, "800 °C": {"r²SCAN": -1.2, "PBEsol": -0.9, "RPBE": -0.1, "optB86b-vdW": -0.8}}}, "the lowest form, in r²SCAN": {"form": "The guest is on a site of Zr, 0.24 Å from its centre. Empty site: Zr (3.4 Å from the guest).", "guest's nearest atoms' distances, Å": {"Zr": [3.03, 3.04, 3.06, 3.06, 3.06, 3.06, 3.2, 3.26, 3.27, 3.31, 3.32]}, "guest's moment, μB": 2.46, "relaxation volume, Å³": -17.0, "atoms around the guest (x y z from it, Å)": "Zr -3.03 -0.11 0.04; Zr -1.41 2.69 0.04; Zr -1.38 -1.05 -2.51; Zr 0.22 1.73 -2.51; Zr -1.30 -1.12 2.54; Zr 0.33 1.69 2.54; Zr 1.80 -1.04 -2.43; Zr -1.41 -2.94 0.00; Zr 1.85 2.70 0.00; Zr 1.71 -2.83 0.12; Zr 3.32 -0.06 0.12"}, "the highest saddle, in r²SCAN": {"on a hop in which": "the guest moves 3.53 Å", "guest's nearest atoms' distances, Å": {"Zr": [2.61, 3.05, 3.06, 3.23, 3.24, 3.26, 3.27, 3.28]}, "guest's moment, μB": 2.68, "relaxation volume, Å³": -16.0, "atoms around the guest (x y z from it, Å)": "Zr 0.03 2.61 0.01; Zr 0.04 -1.53 -2.63; Zr 0.04 -1.53 2.64; Zr -1.54 1.34 -2.50; Zr -1.54 1.34 2.51; Zr 1.61 1.34 -2.50; Zr 1.61 1.34 2.51; Zr 0.03 -3.28 0.00"}, "path": {"about": "Energies here are r²SCAN's with the quicker settings, over form A, which is the lowest with the final ones. These hops can be repeated without end, and each round advances the guest by 2.81 Å along [2 1 0] on average.", "forms": {"A": {"energy, eV": 0.0, "form": "The guest is on a site of Zr, 0.24 Å from its centre. Empty site: Zr (3.4 Å from the guest)."}, "B": {"energy, eV": 0.05, "form": "The guest is on a site of Zr, 0.22 Å from its centre. Empty site: Zr (3.4 Å from the guest)."}, "C": {"energy, eV": 0.27, "form": "The guest is on a site of Zr, 0.33 Å from its centre. Empty or shared sites: Zr (3.5 Å from the guest), Zr (3.5 Å from the guest). An atom of Zr lies off the sites, 2.66 Å from the guest."}}, "hops": [{"from": "A", "to": "B", "in which": "an atom of Zr moves 2.95 Å", "top, eV": 0.42}, {"from": "B", "to": "C", "in which": "an atom of Zr moves 1.57 Å", "top, eV": 0.33}, {"from": "C", "to": "B", "in which": "an atom of Zr moves 1.57 Å", "top, eV": 0.33}, {"from": "B", "to": "B", "in which": "the guest moves 3.53 Å", "top, eV": 0.71}, {"from": "B", "to": "A", "in which": "an atom of Zr moves 2.95 Å", "top, eV": 0.42}]}, "run_times": ["r²SCAN relaxation of the perfect supercell, in our DFT code (96 atoms): 91 s on 16 vCPUs (AMD EPYC).", "r²SCAN single points at the full cutoff, on the fine mesh with a search for lower electronic states, and on the coarse mesh, in our DFT code, 2 runs (95 to 96 atoms): 557 to 639 s each on 16 vCPUs (AMD EPYC).", "single points in PBEsol, RPBE, optB86b-vdW, in our DFT code, 2 runs (95 to 96 atoms): 147 to 154 s each on 8 vCPUs (AMD EPYC).", "relaxations of a reference crystal or molecule in each functional, in our DFT code, 4 runs (1 to 2 atoms): 5 to 14 s each on 8 vCPUs (AMD EPYC).", "a search for forms and paths with the learned potential PET-MAD-S 1.6, which only proposes structures (95 atoms): 662 s on 8 vCPUs (AMD EPYC).", "a stretch of the search for the lowest path, which is many r²SCAN relaxations and elastic bands, in our DFT code (95 atoms): 471 s on one H100.", "r²SCAN single points at the full cutoff, on the fine mesh with a search for lower electronic states, and on the coarse mesh, in our DFT code, 6 runs (95 to 96 atoms): 29 to 37 s each on one H100.", "single points in PBEsol, RPBE, optB86b-vdW, in our DFT code, 2 runs (95 to 96 atoms): 29 to 134 s each on one H100.", "a search for single sites' forms with the learned potential PET-MAD-S 1.6, which only proposes structures, 2 runs (95 to 96 atoms): 57 to 129 s each on 4 vCPUs (AMD EPYC).", "r²SCAN relaxations of one site, in our DFT code, 2 runs (95 to 96 atoms): 86 to 668 s each on 8 vCPUs (AMD EPYC, AMD EPYC 9755)."]}